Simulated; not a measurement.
{"material": "amorphous SiO₂/largely crystalline HfO₂ with an oxide layer of 50% Tb and 50% Zr", "family": "dipole layers between amorphous silica and largely crystalline hafnia", "design": {"dopant": "Zr", "codopant": "Tb", "share": 50}, "added_cations_1e14_per_cm2": {"Tb": 3.63, "Zr": 3.63}, "method": "Learned potentials made this structure. NEP89 quenched the two films, and PET-MAD relaxed them, and then, with every mass set to 25 u, melted the middle of the stack at 5000 K, held it at 3200 K for 4.5 ps, cooled it to 1400 K in 9 ps and then to 100 K, and relaxed it. r²SCAN in our DFT code at 500 eV (PAW, Γ point, dipole correction) then relaxed it for up to 12 steps, towards 0.12 eV/Å. Atoms tagged 0 stayed where the potentials put them, and those tagged 2 moved as one body. The undoped stacks' and crystalline oxides' values were calculated beforehand in our DFT code, with the same PAW files. A threshold shift is the vacuum step of a blank, which is the same stack with a layer of HfO₂, less this stack's. The learned potential is poor for open 4f shells, so it melted Y in place of Tb, and only the DFT relaxation tells the two apart. There Tb is trivalent, with its 4f electrons held in the core, so their levels are left out of the gap.", "check_against_measurements": "This method missed its check: for six elements, differences between mean shifts were 0.32 V off, where 0.25 was allowed and predicting no change gives 0.44. That supports a large change's direction, and not its size. The other quantities are unchecked. No measured shift was compared for Tb. No measured shift was compared for Zr.", "limits": "There is no silicon channel, gate metal or fixed charge, and the layer was put at the interface by hand. The potentials have no explicit long-range electrostatics. PET-MAD's energies favour large dipoles more than r²SCAN's do, so it probably exaggerates differences between layers. The slab's free faces can set its gap. The melt's height is fixed by an assumed volume for each oxide, which the added thickness mostly repeats.", "note": "This is one small glass. Its step scatters from glass to glass by 0.6 to 1.2 V, depending on the layer, so only the mean of many is a prediction. A state's shares are as our DFT code divides it among the atoms, and another division would give other shares.", "caution": "Some of these results are doubtful; see the notes after them.", "zero_of_the_shifts": "The blank only adds HfO₂ to HfO₂, which should shift nothing, yet its vacuum step lies 0.26 ± 0.05 V from that of the stack with no layer, for an unknown cause. So the zero of these shifts is unsure by about that much, and those from the blank were mostly more negative than the measured ones.", "threshold_shift_of_all_cells_V": {"mean": -0.348, "standard_error": 0.06, "cells": 125, "mean_from_the_stack_with_no_layer": -0.085}, "r2SCAN": {"vacuum_step_hafnia_less_silica_eV": -1.803, "slab_gap_eV": 3.47, "highest_filled_state_shares": {"O": 0.95, "Si": 0.02, "Hf": 0.0, "Zr": 0.02, "Tb": 0.0}, "lowest_empty_state_shares": {"O": 0.38, "Si": 0.0, "Hf": 0.57, "Zr": 0.04, "Tb": 0.0}, "threshold_shift_V": -0.125, "largest_force_left_eV_per_angstrom": 0.108, "dopants": {"Tb": {"effective_coordination_number": 5.49, "oxygen_bond_angstrom": 2.292, "share_of_its_oxygens_on_Si": 0.3, "share_of_its_oxygens_on_Hf": 0.75}, "Zr": {"effective_coordination_number": 5.18, "oxygen_bond_angstrom": 2.086, "share_of_its_oxygens_on_Si": 0.23, "share_of_its_oxygens_on_Hf": 0.77}}, "Si_O_Si_bridges": 44, "oxygens_on_one_Si": 9, "O_O_bonds": 0}, "structure_from_the_learned_potentials": {"cell_angstrom": [10.5, 10.5, 29.0], "elements": "O O O O Si O O Si Si Si O O Si O O O O Si Si O O O O O Si Si O Si O O O O O Si Si Si O Si Si Si Si O O O O O O Si O O O O O O O O O O Si Si Si O O Si O O Si O O O Si O O O O O Hf O O Hf O O O O Hf O O O O O O O Hf O Hf O Hf O O Hf O O Hf Hf Hf Hf O Hf Hf O O Hf O O Hf O O O O O O Hf Hf O Hf O O O O O Hf Hf Hf O O Hf O Hf O O Hf O O O O O O Zr Tb Zr Tb O O O Tb Zr O O Zr O Tb O O O O O", "tags": "1011010000011000100100010110010101111111100011011001010111101110100100012111122221221221111122111222111211122112121221212111211212122222122112221111111111111111111111", "positions_angstrom": [[8.038, 7.866, 12.334], [8.428, 9.501, 7.329], [1.351, 2.502, 9.444], [2.37, 8.318, 13.655], [6.46, 1.243, 5.852], [9.024, 8.722, 14.536], [7.334, 5.438, 5.569], [0.918, 10.482, 6.366], [5.293, 10.36, 8.097], [8.407, 6.592, 6.028], [3.147, 2.494, 5.935], [6.015, 1.208, 19.914], [6.796, 7.894, 10.969], [2.041, 4.934, 5.906], [6.105, 4.55, 7.819], [6.341, 0.931, 7.445], [5.159, 0.082, 9.669], [0.314, 2.493, 8.179], [7.405, 8.448, 8.024], [0.539, 8.311, 9.814], [0.814, 1.424, 7.089], [8.409, 8.034, 5.197], [5.873, 8.886, 7.636], [4.468, 5.499, 9.729], [0.693, 5.272, 6.773], [5.117, 10.271, 11.249], [5.338, 1.254, 11.91], [3.574, 0.929, 5.981], [9.287, 2.164, 8.572], [5.218, 2.993, 9.915], [3.861, 0.274, 7.456], [3.786, 9.637, 11.897], [2.281, 0.068, 5.468], [0.113, 9.631, 10.683], [9.45, 8.06, 13.061], [3.492, 8.161, 12.565], [4.886, 7.57, 13.234], [1.361, 7.912, 8.445], [8.974, 1.524, 10.065], [10.378, 5.372, 14.2], [2.214, 3.687, 13.212], [7.872, 6.982, 7.52], [10.147, 10.115, 5.418], [5.003, 0.852, 5.182], [6.38, 9.384, 11.781], [2.956, 7.766, 8.819], [0.218, 3.897, 7.438], [6.128, 2.452, 11.156], [2.007, 2.45, 12.137], [9.927, 5.966, 6.002], [1.153, 6.205, 8.001], [5.252, 7.996, 10.107], [7.592, 0.254, 5.192], [2.598, 3.337, 14.79], [3.555, 4.084, 7.946], [7.482, 1.871, 10.501], [3.223, 7.041, 11.378], [6.534, 6.319, 11.356], [1.111, 1.866, 10.938], [6.264, 4.364, 6.187], [3.975, 7.054, 9.903], [9.333, 10.434, 10.052], [10.273, 9.208, 12.234], [4.898, 4.13, 8.86], [10.014, 2.154, 11.162], [6.743, 2.852, 5.738], [3.355, 4.049, 6.32], [3.661, 7.164, 16.05], [0.94, 9.397, 7.57], [4.732, 4.597, 5.632], [8.635, 9.6, 5.72], [7.661, 8.332, 9.636], [4.547, 9.515, 22.002], [3.302, 0.862, 20.093], [8.56, 9.392, 18.051], [0.785, 0.261, 19.216], [5.206, 8.088, 17.175], [7.316, 0.769, 23.762], [2.018, 9.513, 21.796], [0.776, 2.516, 23.384], [7.315, 7.771, 23.774], [6.237, 2.829, 15.445], [7.315, 4.264, 23.768], [4.872, 4.269, 23.81], [1.945, 1.96, 16.069], [4.872, 7.763, 23.813], [4.551, 2.518, 21.997], [6.982, 7.82, 16.151], [8.497, 0.626, 20.176], [8.502, 4.565, 20.102], [3.384, 4.057, 20.195], [0.41, 8.296, 16.475], [6.02, 2.516, 23.391], [9.794, 9.515, 22.005], [7.428, 3.592, 14.059], [0.976, 6.962, 18.781], [6.863, 6.002, 19.352], [4.873, 0.768, 23.813], [7.266, 6.024, 21.813], [6.019, 9.515, 23.394], [0.69, 5.615, 15.599], [5.759, 10.001, 17.925], [7.669, 2.578, 19.633], [0.77, 6.016, 23.387], [1.193, 2.579, 19.744], [8.914, 7.945, 16.729], [10.329, 1.45, 16.533], [3.432, 7.766, 22.282], [6.015, 6.017, 23.394], [3.425, 4.58, 12.688], [4.898, 2.68, 17.55], [8.679, 7.767, 22.295], [3.201, 7.724, 20.169], [7.265, 9.517, 21.809], [9.859, 6.069, 19.631], [4.549, 6.018, 21.994], [10.128, 4.27, 23.815], [0.733, 4.343, 13.292], [2.069, 7.769, 23.76], [6.114, 3.974, 19.59], [9.795, 6.019, 22.001], [2.517, 5.84, 19.633], [6.952, 9.829, 19.546], [9.802, 2.52, 19.147], [3.435, 4.267, 22.279], [2.908, 5.372, 17.769], [2.146, 2.527, 18.081], [2.022, 2.518, 21.796], [5.71, 5.986, 17.706], [2.069, 4.263, 23.753], [4.547, 2.52, 19.414], [3.437, 0.766, 22.279], [8.683, 4.268, 22.294], [10.128, 0.767, 23.813], [9.798, 2.52, 22.001], [0.774, 9.513, 23.386], [8.67, 7.528, 20.246], [8.686, 0.767, 22.291], [2.068, 0.764, 23.75], [3.055, 8.993, 17.734], [9.556, 0.731, 18.172], [2.019, 6.022, 21.8], [10.126, 7.764, 23.818], [7.271, 2.522, 21.807], [0.828, 4.593, 19.887], [1.335, 0.553, 14.782], [1.3, 0.245, 10.806], [2.42, 9.603, 19.491], [4.824, 4.549, 16.264], [1.806, 6.789, 16.731], [9.566, 0.572, 14.602], [5.88, 5.19, 14.378], [7.652, 1.604, 17.859], [6.374, 3.642, 12.237], [6.649, 8.865, 14.171], [5.821, 0.961, 16.366], [5.015, 9.448, 15.526], [3.631, 0.974, 16.099], [5.16, 5.575, 12.586], [8.873, 4.899, 14.532], [2.787, 9.5, 15.386], [8.627, 6.314, 18.002], [10.309, 6.745, 13.328], [7.338, 0.205, 15.258], [6.145, 7.912, 19.315], [8.619, 2.143, 13.661]]}, "structure_after_r2SCAN": {"cell_angstrom": [10.5, 10.5, 29.0], "elements": "O O O O Si O O Si Si Si O O Si O O O O Si Si O O O O O Si Si O Si O O O O O Si Si Si O Si Si Si Si O O O O O O Si O O O O O O O O O O Si Si Si O O Si O O Si O O O Si O O O O O Hf O O Hf O O O O Hf O O O O O O O Hf O Hf O Hf O O Hf O O Hf Hf Hf Hf O Hf Hf O O Hf O O Hf O O O O O O Hf Hf O Hf O O O O O Hf Hf Hf O O Hf O Hf O O Hf O O O O O O Zr Tb Zr Tb O O O Tb Zr O O Zr O Tb O O O O O", "tags": "1011010000011000100100010110010101111111100011011001010111101110100100012111122221221221111122111222111211122112121221212111211212122222122112221111111111111111111111", "positions_angstrom": [[8.013, 7.803, 12.17], [8.428, 9.501, 7.329], [1.349, 2.489, 9.44], [2.217, 8.134, 13.488], [6.46, 1.243, 5.852], [8.995, 8.44, 14.403], [7.334, 5.438, 5.569], [0.918, 10.482, 6.366], [5.293, 10.36, 8.097], [8.407, 6.592, 6.028], [3.147, 2.494, 5.935], [5.9, 0.893, 19.642], [6.75, 7.822, 10.894], [2.041, 4.934, 5.906], [6.105, 4.55, 7.819], [6.341, 0.931, 7.445], [5.115, 0.035, 9.666], [0.314, 2.493, 8.179], [7.405, 8.448, 8.024], [0.552, 8.256, 9.782], [0.814, 1.424, 7.089], [8.409, 8.034, 5.197], [5.873, 8.886, 7.636], [4.443, 5.456, 9.752], [0.693, 5.272, 6.773], [5.052, 10.204, 11.239], [5.288, 1.193, 11.876], [3.574, 0.929, 5.981], [9.287, 2.164, 8.572], [5.207, 2.929, 9.846], [3.861, 0.274, 7.456], [3.721, 9.56, 11.878], [2.281, 0.068, 5.468], [0.106, 9.582, 10.617], [9.426, 7.916, 12.888], [3.366, 8.038, 12.421], [4.752, 7.407, 13.056], [1.368, 7.903, 8.399], [8.97, 1.462, 10.025], [10.278, 5.289, 13.993], [2.172, 3.613, 13.119], [7.872, 6.982, 7.52], [10.147, 10.115, 5.418], [5.003, 0.852, 5.182], [6.305, 9.292, 11.736], [2.984, 7.765, 8.668], [0.218, 3.897, 7.438], [6.102, 2.342, 11.071], [2.034, 2.349, 12.086], [9.927, 5.966, 6.002], [1.153, 6.205, 8.001], [5.218, 7.918, 10.048], [7.592, 0.254, 5.192], [2.589, 3.266, 14.692], [3.555, 4.084, 7.946], [7.46, 1.736, 10.457], [3.038, 7.039, 11.172], [6.526, 6.235, 11.269], [1.109, 1.795, 10.897], [6.264, 4.364, 6.187], [3.923, 7.024, 9.798], [9.338, 10.376, 9.972], [10.212, 9.17, 12.171], [4.898, 4.13, 8.86], [10.01, 2.049, 11.149], [6.743, 2.852, 5.738], [3.355, 4.049, 6.32], [3.609, 6.907, 15.818], [0.94, 9.397, 7.57], [4.732, 4.597, 5.632], [8.635, 9.6, 5.72], [7.641, 8.329, 9.618], [4.418, 9.163, 21.723], [3.181, 0.488, 19.83], [8.426, 9.072, 17.801], [0.647, -0.018, 19.003], [5.144, 7.792, 16.939], [7.187, 0.416, 23.483], [1.889, 9.161, 21.517], [0.647, 2.163, 23.105], [7.186, 7.419, 23.495], [6.137, 2.623, 15.231], [7.186, 3.912, 23.489], [4.743, 3.917, 23.532], [1.859, 1.774, 15.829], [4.743, 7.411, 23.534], [4.422, 2.165, 21.718], [6.915, 7.549, 15.958], [8.378, 0.3, 19.902], [8.383, 4.221, 19.832], [3.264, 3.733, 19.927], [0.33, 8.208, 16.37], [5.892, 2.164, 23.112], [9.665, 9.162, 21.726], [7.356, 3.482, 13.938], [0.847, 6.682, 18.58], [6.752, 5.673, 19.082], [4.744, 0.416, 23.534], [7.138, 5.672, 21.534], [5.89, 9.163, 23.115], [0.496, 5.651, 15.412], [5.644, 9.704, 17.682], [7.54, 2.253, 19.347], [0.641, 5.664, 23.108], [1.039, 2.229, 19.487], [8.867, 7.628, 16.499], [10.262, 1.145, 16.295], [3.303, 7.413, 22.003], [5.886, 5.664, 23.115], [3.316, 4.571, 12.573], [4.805, 2.392, 17.32], [8.55, 7.415, 22.016], [3.08, 7.38, 19.898], [7.136, 9.165, 21.53], [9.736, 5.718, 19.356], [4.42, 5.665, 21.715], [9.999, 3.917, 23.536], [0.658, 4.176, 13.221], [1.94, 7.417, 23.481], [5.991, 3.649, 19.34], [9.666, 5.667, 21.722], [2.382, 5.495, 19.365], [6.835, 9.502, 19.274], [9.662, 2.193, 18.851], [3.306, 3.915, 22.0], [2.745, 5.114, 17.486], [2.059, 2.209, 17.866], [1.893, 2.166, 21.517], [5.59, 5.678, 17.463], [1.94, 3.91, 23.474], [4.415, 2.186, 19.157], [3.308, 0.414, 22.0], [8.554, 3.916, 22.015], [10.0, 0.415, 23.534], [9.669, 2.167, 21.722], [0.645, 9.161, 23.107], [8.542, 7.177, 19.976], [8.557, 0.415, 22.012], [1.94, 0.411, 23.471], [2.876, 8.67, 17.483], [9.448, 0.393, 17.896], [1.89, 5.67, 21.521], [9.997, 7.412, 23.539], [7.142, 2.169, 21.528], [0.703, 4.25, 19.608], [1.286, 0.437, 14.482], [1.303, 0.179, 10.746], [2.251, 9.261, 19.254], [4.624, 4.28, 16.003], [1.752, 6.69, 16.557], [9.512, 0.369, 14.308], [5.792, 5.049, 14.223], [7.532, 1.274, 17.57], [6.365, 3.554, 12.113], [6.589, 8.626, 14.01], [5.764, 0.722, 16.138], [4.929, 9.231, 15.335], [3.539, 0.807, 15.838], [5.118, 5.452, 12.424], [8.761, 4.876, 14.334], [2.692, 9.343, 15.187], [8.521, 5.97, 17.735], [10.271, 6.57, 12.982], [7.26, -0.004, 14.978], [6.032, 7.592, 19.059], [8.584, 2.074, 13.556]]}, "notes_on_the_results": {"known_limit": "Where our DFT code holds a lanthanide's 4f shell in the core, it uses pslibrary's PAW files with an added f projector. That projector was set by agreement with VASP, so a repeat in VASP isn't wholly independent. "}, "run_times": ["melt and quench of 2 cells with the learned potential PET-MAD, 64 runs (166 atoms): 2,493 to 5,575 s each on 4 vCPUs (AMD EPYC, Intel Xeon).", "r²SCAN relaxation in our DFT code, 127 runs (166 atoms): 112 to 939 s each on 16 vCPUs (AMD EPYC, Intel Xeon).", "HSE06 single point in our DFT code, 4 runs (166 atoms): 434 to 899 s each on 16 vCPUs (AMD EPYC, Intel Xeon)."]}